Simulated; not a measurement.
{"series": "Core levels after adsorption of Si2H6 on monoclinic HfO₂(001)", "what_changes": "how the surface is ended", "about": "These values are gathered from the members' own records, and the series may have further members that aren't given here. A pair of members is compared in the methods that have both. The methods disagree on it if two put it in opposite orders, each by more than any stated margin, and it's otherwise too close to tell if one is within that margin. Signs are counted likewise. A percentage is null where the mean size is within the margin. Agreement between methods doesn't show that they're right.", "quantities": [{"quantity": "Si 2p3/2 binding energy from the clean face's vacuum level, in eV", "methods_and_checks": ["Plane-wave PAW DFT in VASP 6.6.1, as the difference of total energies with and without a core hole, corrected on a surface for the hole's periodic images. Each functional takes the same structure, which r²SCAN+rVV10 in our DFT code relaxed, mostly from a learned potential's proposal. Each element's binding energies are tied to one measured line, so the functionals' agreement on their size shows little, and it's their changes between members that test them. The runs have a frozen core, and on our test molecules r²SCAN's 2p shifts of Al, Si, P and S were on average 6 to 7% larger than all-electron PySCF's, by up to 0.6 eV, and some metals' were off by as large a share or more. A small shift whose initial- and final-state parts nearly cancel can be off by a larger one. A member with unlike atoms of an element gives the sort that its note names. Unless the quantity names an element, that atom can be of another element from one member to the next, as the one that binds comes first. Outside metals each face has its own zero, its vacuum level, so a change of binding energy between faces includes that of their potentials, and spectra wouldn't show it as it stands. Members can differ in their site and coverage, and their own records have the known errors."], "members": [{"member": "bare monoclinic HfO₂(001)", "note": "2p3/2 of Si in Si2H6, bonded to 3 H and Si, and to O and Hf of the surface; its sort is unchecked against measurements", "r²SCAN": 106.91, "HSE06": 107.04, "PBEsol": 106.83}, {"member": "fluorinated monoclinic HfO₂(001), with 7.6 bridging F per nm²", "note": "2p3/2 of Si in Si2H6, bonded to 3 H and Si; the mean of 1 at 106.03 and 1 at 106.28 in r²SCAN; its sort is unchecked against measurements", "r²SCAN": 106.16, "HSE06": 106.22, "PBEsol": 106.13}], "agreement": {"margin": 0.1, "all methods": {"on_each_member's_sign": {"agree": 2, "disagree": 0}, "on_each_pair's_order": {"agree": 1, "disagree": 0}}, "HSE06 against r²SCAN": {"on_each_member's_sign": {"agree": 2, "disagree": 0}, "on_each_pair's_order": {"agree": 1, "disagree": 0}, "mean_difference": 0.095, "mean_absolute_difference_as_percent_of_the_mean_size": 0.1, "mean_absolute_difference_in_changes_between_members_as_percent_of_their_mean_size": 9.3}, "PBEsol against r²SCAN": {"on_each_member's_sign": {"agree": 2, "disagree": 0}, "on_each_pair's_order": {"agree": 1, "disagree": 0}, "mean_difference": -0.055, "mean_absolute_difference_as_percent_of_the_mean_size": 0.1, "mean_absolute_difference_in_changes_between_members_as_percent_of_their_mean_size": 6.7}}}, {"quantity": "shift from free Si2H6's Si bonded to 3 H and Si, in eV", "methods_and_checks": ["Plane-wave PAW DFT in VASP 6.6.1, as the difference of total energies with and without a core hole, corrected on a surface for the hole's periodic images. Each functional takes the same structure, which r²SCAN+rVV10 in our DFT code relaxed, mostly from a learned potential's proposal. Each element's binding energies are tied to one measured line, so the functionals' agreement on their size shows little, and it's their changes between members that test them. The runs have a frozen core, and on our test molecules r²SCAN's 2p shifts of Al, Si, P and S were on average 6 to 7% larger than all-electron PySCF's, by up to 0.6 eV, and some metals' were off by as large a share or more. A small shift whose initial- and final-state parts nearly cancel can be off by a larger one. A member with unlike atoms of an element gives the sort that its note names. Unless the quantity names an element, that atom can be of another element from one member to the next, as the one that binds comes first. Outside metals each face has its own zero, its vacuum level, so a change of binding energy between faces includes that of their potentials, and spectra wouldn't show it as it stands. Members can differ in their site and coverage, and their own records have the known errors."], "members": [{"member": "bare monoclinic HfO₂(001)", "note": "2p3/2 of Si in Si2H6, bonded to 3 H and Si, and to O and Hf of the surface; counted from free Si2H6's Si bonded to 3 H and Si; its sort is unchecked against measurements", "r²SCAN": 0.33, "HSE06": 0.44, "PBEsol": 0.21}, {"member": "fluorinated monoclinic HfO₂(001), with 7.6 bridging F per nm²", "note": "2p3/2 of Si in Si2H6, bonded to 3 H and Si; the mean of 1 at -0.55 and 1 at -0.30 in r²SCAN; counted from free Si2H6's Si bonded to 3 H and Si; its sort is unchecked against measurements", "r²SCAN": -0.42, "HSE06": -0.38, "PBEsol": -0.5}], "agreement": {"margin": 0.1, "all methods": {"on_each_member's_sign": {"agree": 2, "disagree": 0}, "on_each_pair's_order": {"agree": 1, "disagree": 0}}, "HSE06 against r²SCAN": {"on_each_member's_sign": {"agree": 2, "disagree": 0}, "on_each_pair's_order": {"agree": 1, "disagree": 0}, "mean_difference": 0.075, "mean_absolute_difference_as_percent_of_the_mean_size": 20.0, "mean_absolute_difference_in_changes_between_members_as_percent_of_their_mean_size": 9.3}, "PBEsol against r²SCAN": {"on_each_member's_sign": {"agree": 2, "disagree": 0}, "on_each_pair's_order": {"agree": 1, "disagree": 0}, "mean_difference": -0.1, "mean_absolute_difference_as_percent_of_the_mean_size": 26.7, "mean_absolute_difference_in_changes_between_members_as_percent_of_their_mean_size": 5.3}}}, {"quantity": "shift from the substrate's own line, of a surface atom that the species has changed, in eV", "methods_and_checks": ["Plane-wave PAW DFT in VASP 6.6.1, as the difference of total energies with and without a core hole, corrected on a surface for the hole's periodic images. Each functional takes the same structure, which r²SCAN+rVV10 in our DFT code relaxed, mostly from a learned potential's proposal. Each element's binding energies are tied to one measured line, so the functionals' agreement on their size shows little, and it's their changes between members that test them. The runs have a frozen core, and on our test molecules r²SCAN's 2p shifts of Al, Si, P and S were on average 6 to 7% larger than all-electron PySCF's, by up to 0.6 eV, and some metals' were off by as large a share or more. A small shift whose initial- and final-state parts nearly cancel can be off by a larger one. A member with unlike atoms of an element gives the sort that its note names. Unless the quantity names an element, that atom can be of another element from one member to the next, as the one that binds comes first. Outside metals each face has its own zero, its vacuum level, so a change of binding energy between faces includes that of their potentials, and spectra wouldn't show it as it stands. Members can differ in their site and coverage, and their own records have the known errors."], "members": [{"member": "bare monoclinic HfO₂(001)", "note": "4f7/2 of surface Hf bonded to 4 O and 2 H, and to Si of the species; its sort is unchecked against measurements", "r²SCAN": -0.18, "HSE06": -0.19, "PBEsol": -0.17}, {"member": "fluorinated monoclinic HfO₂(001), with 7.6 bridging F per nm²", "note": "4f7/2 of surface Hf bonded to 4 O, 2 F and H; its sort is unchecked against measurements", "r²SCAN": 0.1, "HSE06": 0.1, "PBEsol": 0.09}], "agreement": {"margin": 0.1, "all methods": {"on_each_member's_sign": {"agree": 1, "disagree": 0, "too_close_to_tell": 1}, "on_each_pair's_order": {"agree": 1, "disagree": 0}}, "HSE06 against r²SCAN": {"on_each_member's_sign": {"agree": 1, "disagree": 0, "too_close_to_tell": 1}, "on_each_pair's_order": {"agree": 1, "disagree": 0}, "mean_difference": -0.005, "mean_absolute_difference_as_percent_of_the_mean_size": 3.6, "mean_absolute_difference_in_changes_between_members_as_percent_of_their_mean_size": 3.6}, "PBEsol against r²SCAN": {"on_each_member's_sign": {"agree": 1, "disagree": 0, "too_close_to_tell": 1}, "on_each_pair's_order": {"agree": 1, "disagree": 0}, "mean_difference": 0.0, "mean_absolute_difference_as_percent_of_the_mean_size": 7.1, "mean_absolute_difference_in_changes_between_members_as_percent_of_their_mean_size": 7.1}}}]}